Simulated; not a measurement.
{"step": "CO* → C* + O*", "covered_by": "O*, 9 in the cell, or 5.9 a nm²", "face": "TaSi₂(10-12)", "about": "Part of a network of reactions for the thermal atomic layer deposition of TaSi2 on itself. The slab was cut from the crystal at rev-vdW-DF2's lattice (a = 4.800, c = 6.586 Å), and is 7.6 Å thick, with its lowest 52% of atoms held and Si outermost. In rev-vdW-DF2 it had the lowest surface energy of 24 endings of 6 low-index faces that aren't polar, each in its smallest cell, at chemical potentials midway between those of the film's equilibria with its two neighbouring solids. In rev-vdW-DF2's tests of this slab with Cl, CO and an adatom, a finer k-mesh than the energies' moved an energy of adsorption by up to 0.009 eV (0.6%), a wider cell (where the site was the same) by 0.01 eV (0.7%), and more held layers by 0.06 eV (3.8%), where the percentages are of those energies' mean size.", "method": "Plane-wave PAW DFT in our DFT code. rev-vdW-DF2 made the structures and vibrations, from starts that learned potentials proposed, and r²SCAN+rVV10, optB88-vdW and RPBE are single points on those structures. optB88-vdW is close kin to rev-vdW-DF2, so their agreement shows little. RPBE has no dispersion, so it binds large fragments too weakly, to the slab and to each other. A star marks what is adsorbed. Energies are electronic, with no zero-point energy unless they say so. PET-MAD ran with D3 dispersion. The slab is Ta27Si60, with its lowest 45 atoms held, in a cell of 1.53 nm² by 22.5 Å, with a dipole correction. Its k-mesh is 2×2 shifted for structures and 3×3 shifted for energies, which are extrapolated from a Gaussian smearing of 0.2 eV. Each energy had a search for lower electronic states. rev-vdW-DF2's also tested for a magnet, and the other methods have spin only where it found one. In a bond or a structure the slab's atoms are marked (s) and the layer's (l), and z is from the slab's highest atom under the layer alone. Atoms count as bonded within 1.22 times the sum of their covalent radii plus 0.1 Å, and hollows of different stacking aren't told apart. Wavenumbers are with the slab held still, so by the reduced mass the stretch of a bond to one of its atoms is too low, by up to about half where that atom is much the lighter. The layer is held still too, so the stretch of a heavy atom's bond to one of its light atoms can be several times too low. The layer's copies are spectators, and whatever the equation names is added to them. Every structure has that same count, which stay whole on the slab but are arranged anew, and its energy is taken against the layer alone, as its own search arranged it, which needn't be the lowest way. What is added can squeeze the spectators into the rest of a small cell, which can cost more than on a wide face at this coverage. Only a metal atom that is added, bare or in a complex, may bond to spectators, and not if one of its ligands is their like. Any other bond to one counts as another species, and so as another step. Whether such a layer would form, or last at a process's temperature, isn't tested here. Each reactant and product is at its lowest found, in a cell of its own with the whole layer.", "the_layer_alone_in_rev-vdW-DF2": {"copies_by_their_bonds": {"O to 1 Si and 2 Ta": 4, "O to 2 Si": 3, "O to 2 Si and 1 Ta": 2}, "it_rebuilds_the_face": "It moves atoms of the slab by up to about 1.0 Å."}, "search": "The learned potential PET-MAD began 18 scans and 40 guesses with the bonds half made, tried tops in 64 further arrangements of the spectators, and refined the lowest. DFT tried 3 of its lowest paths, and a lower one may exist. Moves between sites, of the spectators too, are taken to be faster than the step.", "known_errors": ["Against 15 barriers of small molecules on Ru, Rh, Ir and NiAl, derived from measurements (three are those of functionals that match molecular beams, one of them RPBE), the mean absolute error was 0.41 eV (46% of the mean size) in rev-vdW-DF2, 0.50 (55%) in r²SCAN+rVV10, 0.35 (39%) in optB88-vdW and 0.16 (18%) in RPBE. On average rev-vdW-DF2 put the 7 from the gas 0.56 eV (77%) too low, the 5 splittings on the surface 0.29 eV (31%) too low and the 3 recombinations 0.28 eV (22%) too high. In rev-vdW-DF2, 29 differences between them of over 0.2 eV (0.87 on average) were 58% off, and 86% had the right sign. So rev-vdW-DF2 missed our pass mark (0.2 eV and 25%, with differences under 50% off and 85% right in sign). RPBE met it. Trends between faces are barely tested. No measured case had a halogen, a precursor or a large ligand, or was on Mo or a silicide.", "That check is of clean faces. Among spectators only two values were checked, water's binding among O on Ru and CO's barrier to burning among O on Rh (with 0.44 of a layer, against the measured 0.5), and the mean absolute error was 0.18 eV (20% of the mean size) in rev-vdW-DF2, 0.33 (37%) in r²SCAN+rVV10, 0.18 (21%) in optB88-vdW and 0.27 (30%) in RPBE. These are too few for a pass.", "A lower arrangement may exist. A fragment that is no step's reactant has seldom had such a start.", "Of 161 random states and tops on covered faces, a search twice as long from another seed found one lower by over 0.1 eV for 29 (18%), by 1.12 eV at most, and only a higher one for 25. It found one for 1 of the 2 that had none.", "In 14 random cases with no spin in the narrower cells, VASP's r²SCAN+rVV10 gave the saddles' heights over their two ends within 0.008 eV of this program's on average (1.0% of their mean size), and 0.04 eV at worst."], "outcome": "The top is a saddle that was converged on DFT's forces, with a negative curvature along its mode. DFT relaxations from its two sides gave the structures before and after it. Those could stop at 0.05 eV/Å, so either may be a shelf and no true minimum.", "top_above_the_reactants_eV": {"covered": {"rev-vdW-DF2": 1.35, "r²SCAN+rVV10": 1.37, "optB88-vdW": 1.33, "RPBE": 1.58, "range": "0.25 eV, 18% of their mean size (0.04 eV without RPBE)"}, "clean": {"rev-vdW-DF2": 1.03, "r²SCAN+rVV10": 1.12, "optB88-vdW": 1.01, "RPBE": 1.42}}, "top_above_the_free_molecule_eV": {"covered": {"rev-vdW-DF2": -0.12, "r²SCAN+rVV10": -0.23, "optB88-vdW": -0.08, "RPBE": 0.48, "range": "0.71 eV, 312% of their mean size (0.15 eV without RPBE)", "signs": "differ, but only by RPBE's"}, "clean": {"rev-vdW-DF2": -0.4, "r²SCAN+rVV10": -0.38, "optB88-vdW": -0.37, "RPBE": 0.39}}, "top_above_the_products_eV": {"covered": {"rev-vdW-DF2": 2.89, "r²SCAN+rVV10": 3.25, "optB88-vdW": 3.0, "RPBE": 2.62, "range": "0.63 eV, 21% of their mean size (0.36 eV without RPBE)"}, "clean": {"rev-vdW-DF2": 1.97, "r²SCAN+rVV10": 2.12, "optB88-vdW": 2.11, "RPBE": 1.86}}, "reaction_energy_eV": {"covered": {"rev-vdW-DF2": -1.54, "r²SCAN+rVV10": -1.88, "optB88-vdW": -1.68, "RPBE": -1.03, "range": "0.85 eV, 55% of their mean size (0.34 eV without RPBE)", "signs": "agree"}, "clean": {"rev-vdW-DF2": -0.95, "r²SCAN+rVV10": -1.0, "optB88-vdW": -1.1, "RPBE": -0.44}}, "rise_of_the_top_from_the_clean_face_eV": {"rev-vdW-DF2": 0.27, "r²SCAN+rVV10": 0.15, "optB88-vdW": 0.29, "RPBE": 0.09, "range": "0.20 eV, 100% of their mean size (0.14 eV without RPBE)", "signs": "agree"}, "rates": {"about": "By transition-state theory, at kT/h over the highest in free energy of the top and the two sides, with no tunnelling, diffusion or count of equivalent paths. Where two fragments meet, a constant is per site, and is to be multiplied by both coverages. The adsorbate's atoms vibrate harmonically on a rigid slab, with imaginary modes and those under 50 cm⁻¹ raised to that, which understates the entropy of what is loosely bound. They leave out the layer's own vibrations and the entropy of its arrangements.", "°C": [200, 300, 400], "forward": {"rev-vdW-DF2_zero_point_change_to_the_top_eV": -0.05, "rev-vdW-DF2_prefactor_over_the_top_at_300_°C_per_s": "5.2e+11", "log10_rate_constant_per_s": {"rev-vdW-DF2": [-2.1, 0.3, 2.0], "r²SCAN+rVV10": [-2.3, 0.1, 1.8], "optB88-vdW": [-1.9, 0.5, 2.2], "RPBE": [-4.6, -1.7, 0.3], "range": [2.7, 2.2, 1.9], "range_without_RPBE": [0.4, 0.4, 0.4]}}, "backward": {"rev-vdW-DF2_zero_point_change_to_the_top_eV": -0.06, "rev-vdW-DF2_prefactor_over_the_top_at_300_°C_per_s": "1.2e+13", "log10_rate_constant_per_s": {"rev-vdW-DF2": [-17.2, -11.8, -8.1], "r²SCAN+rVV10": [-20.9, -15.0, -10.7], "optB88-vdW": [-18.3, -12.8, -8.9], "RPBE": [-14.2, -9.4, -6.0], "range": [6.7, 5.6, 4.7], "range_without_RPBE": [3.7, 3.2, 2.6]}}, "from_the_gas": {"about": "Of an ideal gas that is trapped at every collision, and then either leaves or takes this step, on 15 sites a nm². It assumes a free way to where the path begins, which may be a ready hole in the layer, so the real chance may be orders of magnitude lower.", "collisions_per_site_and_s_at_10_Pa": [15000.0, 14000.0, 13000.0], "log10_chance_per_collision_if_the_way_in_is_free": {"rev-vdW-DF2": [-3.0, -3.1, -3.2], "r²SCAN+rVV10": [-1.9, -2.2, -2.4], "optB88-vdW": [-3.4, -3.5, -3.5], "RPBE": [-9.4, -8.4, -7.7], "range": [7.5, 6.2, 5.3], "range_without_RPBE": [1.5, 1.3, 1.1]}}}, "in_rev-vdW-DF2": {"apart": {"CO*": "C to 1 Ta", "C*": "C to 3 Si and 1 Ta", "O*": "O to 2 Si"}, "along_the_path": {"before": {"eV_against_the_top_on_the_structures_mesh": -0.26, "parting_C1–O2_Å": 1.45, "bonded": "C to 1 Si and 2 Ta; O to 1 Si and 1 Ta"}, "top": {"eV_against_the_top_on_the_structures_mesh": 0.0, "parting_C1–O2_Å": 1.85, "bonded": "C to 1 Si and 2 Ta; O to 1 Si and 1 Ta"}, "after": {"eV_against_the_top_on_the_structures_mesh": -1.0, "parting_C1–O2_Å": 2.87, "bonded": "C to 1 Si and 2 Ta; O to 1 Si and 1 Ta"}}, "at_the_top": {"bonds_to_the_slab_Å": {"C1–Si(s)": [1.82], "C1–Ta(s)": [2.11, 2.19], "O2–Si(s)": [1.69], "O2–Ta(s)": [2.2]}, "bader_charge_e": -2.54, "bader_charges_e": {"C1": -1.32, "O2": -1.22}, "work_function_eV": {"the_layer_alone": 4.9, "with_it": 5.09}, "wavenumbers_cm-1": "425i 320 353 418 601 756", "to_the_nearest_spectators_Å": ["C1–O(l) 2.94", "O2–O(l) 2.99", "O2–O(l) 4.11"], "structure_Å": "C1 0.00 0.00 -0.62; O2 1.51 0.75 0.15; Ta(s) -1.18 1.00 -2.06; Ta(s) 1.84 -0.27 -1.78; Si(s) -0.48 -1.71 -0.22; Si(s) 1.78 2.17 -0.73; O(l) 0.52 -2.45 0.91; O(l) 3.15 3.13 -0.60; O(l) -0.30 4.44 0.26"}}, "doubts": ["The barrier to getting through the layer from the gas has no estimate here, and may be what limits this step."], "notes_on_the_results": {"doubts": ["CO*, with the layer, moves an atom of the slab by about 0.95 Å, so it doesn't simply lie on the face as that was cut.", "C*, with the layer, moves an atom of the slab by about 1.0 Å, so it doesn't simply lie on the face as that was cut.", "C* on the clean face moves an atom of the slab by 0.83 Å, so it doesn't simply lie on the face as that was cut.", "O*, with the layer, moves an atom of the slab by about 1.04 Å, so it doesn't simply lie on the face as that was cut.", "O* on the clean face moves an atom of the slab by 0.77 Å, so it doesn't simply lie on the face as that was cut.", "The top, with the layer, moves an atom of the slab by about 0.97 Å, so it doesn't simply lie on the face as that was cut."]}, "run_times": ["a search for a fragment's layers with the learned potential PET-MAD (120 atoms): 5,534 s on 16 vCPUs (AMD EPYC).", "anneals by molecular dynamics, and relaxations with a learned potential, and not DFT (96 atoms): 139 s on one shared H100.", "relaxations with a learned potential, and not DFT (96 atoms): 1 s on one shared H100.", "rev-vdW-DF2 relaxation of a slab in our DFT code, 5 runs (96 atoms): 131 to 281 s each on 16 vCPUs (AMD EPYC, Intel Xeon).", "rev-vdW-DF2 single point on a slab in our DFT code, with a search for lower electronic states, 3 runs (96 to 98 atoms): 33 to 629 s each on 16 vCPUs (AMD EPYC, Intel Xeon).", "a search for a fragment's poses with the learned potential PET-MAD (89 atoms): 212 s on 16 vCPUs (AMD EPYC).", "a search for a step's saddles with the learned potential PET-MAD, 2 runs (89 to 98 atoms): 816 to 1,222 s each on 16 vCPUs (AMD EPYC).", "a search for a fragment's poses among spectators with the learned potential PET-MAD (98 atoms): 574 s on 16 vCPUs (AMD EPYC).", "rev-vdW-DF2 search for a saddle and its ends in our DFT code, with the learned potential PET-MAD choosing the steps (98 atoms): 847 s on 16 vCPUs (AMD EPYC).", "r²SCAN+rVV10 single point on a slab in our DFT code, with a search for lower electronic states, 2 runs (96 to 98 atoms): 194 to 276 s each on 16 vCPUs (AMD EPYC).", "optB88-vdW single point on a slab in our DFT code, with a search for lower electronic states, 2 runs (96 to 98 atoms): 77 to 269 s each on 16 vCPUs (AMD EPYC, Intel Xeon).", "RPBE single point on a slab in our DFT code, with a search for lower electronic states, 2 runs (96 to 98 atoms): 69 to 74 s each on 16 vCPUs (AMD EPYC, Intel Xeon).", "rev-vdW-DF2 force constants of an adsorbate by finite differences in our DFT code (98 atoms): 235 s on 16 vCPUs (AMD EPYC)."]}